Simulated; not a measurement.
{"formula": "Sr5Pt2Zn5", "space_group": "C2/m", "property": "plasma frequency and Fermi velocity", "method": {"name": "r²SCAN", "program": "The DFT code and BoltzTraP2 26.3.1", "known_error": "In our tests on 28 metals, its plasma frequencies missed the measured ones by 13% in the median and were mostly too high, most of all in the magnets Fe and FeSn, at 1.7 and 2.6 times the measured."}, "notes": ["BoltzTraP2 interpolated the bands from 1318 irreducible k-points. The sums over the Fermi surface are at 300 K, without spin–orbit coupling. The plasma frequency is Drude's, unscreened. All electrons are taken to have one mean free path λ, which isn't calculated. Correlations that make electrons heavier are left out."], "structure": {"cell": {"a": 16.338, "b": 4.315, "c": 11.958, "beta": 129.03}, "sites": [["Sr", "2a", 0, 0, 0], ["Sr", "4i", 0.3002, 0, 0.4143], ["Sr", "4i", 0.381, 0, 0.1812], ["Pt", "4i", 0.3896, 0, 0.7379], ["Zn", "2c", 0, 0, 0.5], ["Zn", "4i", 0.0662, 0, 0.3287], ["Zn", "4i", 0.294, 0, 0.8426]], "relaxed_in": "r²SCAN", "starting_structure": "a calculated one from the Alexandria database"}, "values": {"plasma_frequency_eV": 3.32, "rms_fermi_velocity_1e5_m_per_s": 4.43, "resistivity_times_mean_free_path_1e-16_ohm_m2": 22.2, "lowest_plasma_frequency_eV": 2.95, "highest_plasma_frequency_eV": 3.52, "resistivity_times_mean_free_path_along_best_axis_1e-16_ohm_m2": 18.5, "resistivity_times_mean_free_path_along_worst_axis_1e-16_ohm_m2": 28.9}, "ground_state": {"method": "r²SCAN", "program": "dft", "energy_above_hull_meV_per_atom": 42, "magnetic_order": "none"}, "notes_on_the_results": {"notes": ["The plasma frequency is 3.52 eV along b, 3.45 at 4° from the normal to the bc plane and 2.95 at 4° from c, with a root mean square of 3.32. On their own k-mesh, these sums have 0.58 states per eV and atom at the Fermi level.", "The resistivity times λ is 18.5 × 10⁻¹⁶ Ω m² along b, 21.6 at 15° from a and 28.9 at 15° from the normal to the ab plane, with a harmonic mean of 22.2."]}, "run_times": {"this_property": ["r²SCAN single point with band energies, 7 runs (12 atoms, 135 k-points): from 14 s (bands at 69 k-points) to 57 s (bands at 1,318 k-points) on 16 vCPUs (AMD EPYC), summing to 4.1 min.", "BoltzTraP2, band interpolation and Boltzmann transport, 4 runs (12 atoms, 7 bands): from 4 s (69 irreducible k-points) to 12 s (1,318 irreducible k-points) on 4 vCPUs (AMD EPYC), summing to 27 s.", "Together these used 68 vCPU-minutes."]}}